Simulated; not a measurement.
{"formula": "K2FeP2O6", "space_group": "C2/m", "property": "relaxed structure and formation energy", "method": {"name": "r²SCAN+U (U = 2.5 eV on Fe)", "program": "dft", "known_error": "On oxides and halides with a U in our tests, it missed measured formation enthalpies by 0.03 eV per atom and volumes by 1% on average. Its competing phases and elements may have used any of our builds. Put on one zero, their energies agreed within 0.13 meV per atom in nine of ten, but about one magnetic run in fifty ended in another state."}, "notes": ["A learned potential took the relaxation's first steps, and DFT finished it. No distortion of lower symmetry was looked for, except any that an order of spins or orbitals brings, so the crystal may be unstable against one.", "The hull is built from a list of measured and predicted phases of these elements, in the same method. Most of those were relaxed by a learned potential and then loosely by DFT, which in a few left the potential's cell as it was.", "The energies of the metals with a U, and of O₂, F₂ and Cl₂, each have a shift that is fitted to measured formation enthalpies.", "A label such as O1 counts that element's sites, in the structure's order.", "The formation energy is relative to bcc K, Fe's fitted energy, black P (measured enthalpies usually start from red P or else from white P, which lies higher) and O₂'s fitted energy.", "Our list of phases has no other structure of this formula, so none was compared.", "Its gap is called direct or indirect in the zone of the magnetic cell, which is twice as large as the crystal's primitive cell and folds its bands.", "In our tests on oxides, the gap in r²SCAN with a U missed measured ones by 0.5 eV on average, and was about as often too wide as too narrow.", "r²SCAN+U can choose the wrong magnetic order, or give one to a crystal that really has none."], "caution": "Some of these results are doubtful; see the notes after them.", "values": {"formation_energy_eV_per_atom": -2.294, "energy_above_hull_meV_per_atom": 29, "band_gap_eV": 3.28, "gap_is_direct": false, "least_direct_gap_eV": 3.36, "density_g_per_cm3": 3.3, "volume_Å3_per_atom": 13.38, "magnetic_order": "antiferromagnetic", "kind_of_order_is_decided_in_this_method": true, "net_moment_μB_per_formula_unit": 0.0, "dimensions_of_bonding": 3, "is_polar": false, "nearest_neighbours_Å": {"P–O": 1.52, "Fe–O": 2.12, "K–O": 2.78}, "neighbours": {"K": "12 O (9 at 2.78 to 2.98 and 3 at 3.39 to 3.47 Å) [distorted KO₁₂ cuboctahedron]", "Fe": "6 O (4 at 2.12 and 2 at 2.23 Å) [FeO₆ octahedron]", "P": "3 O (1 at 1.52 and 2 at 1.54 Å) and 1 P at 2.18 Å", "O1": "1 P at 1.52 Å, 1 Fe at 2.23 Å (P–O–Fe 176°) and 4 K (2 at 2.87, 1 at 2.98 and 1 at 3.39 Å)", "O2": "1 P at 1.54 Å, 1 Fe at 2.12 Å (P–O–Fe 152°) and 3 K (1 at 2.78, 1 at 2.88 and 1 at 2.89 Å)"}, "shortest_distances_of_other_pairs_Å": {"K–P": 3.22, "K–Fe": 3.56, "K–K": 3.64}, "lowest_mixture_of_other_formulas": [{"formula": "K2FeP2O7", "space_group": "P-42_1m", "share_of_atoms": 0.74, "formation_energy_eV_per_atom": -2.431, "structure_is_from": "OQMD"}, {"formula": "K5P3O10", "space_group": "C2/c", "share_of_atoms": 0.204, "formation_energy_eV_per_atom": -2.537, "structure_is_by_analogy": true}, {"formula": "Fe", "share_of_atoms": 0.029}, {"formula": "KP15", "space_group": "P-1", "share_of_atoms": 0.026, "formation_energy_eV_per_atom": -0.143, "structure_is_from": "the Materials Project"}], "energy_above_that_mixture_meV_per_atom": 29}, "structure": {"cell": {"a": 9.73, "b": 5.56, "c": 6.309, "beta": 120.44}, "sites": [["K", "4i", 0.2166, 0, 0.6836], ["Fe", "2a", 0, 0, 0], ["P", "4i", 0.4458, 0, 0.3006], ["O", "4i", 0.2654, 0, 0.1891], ["O", "8j", 0.0088, 0.2705, 0.2436]], "relaxed_in": "r²SCAN+U (U = 2.5 eV on Fe)", "before_relaxation": {"source": "a calculated one from the Alexandria database", "space_group": "C2/m", "cell": {"a": 9.853, "b": 5.621, "c": 6.394, "beta": 120.23}, "sites": [["K", "4i", 0.2177, 0, 0.6823], ["Fe", "2a", 0, 0, 0], ["P", "4i", 0.4447, 0, 0.3012], ["O", "4i", 0.2657, 0, 0.1949], ["O", "8j", 0.0064, 0.2709, 0.2424]]}}, "notes_on_the_results": {"notes": ["Through its 6 O, Fe shares corners with 6 P. Through its 3 O, P shares corners with 3 Fe. That count leaves out K.", "The relaxed crystal is itself among the listed phases, one from Alexandria.", "The lowest calculated mixture of competing phases rests on the fitted energy of Fe, with which that metal's compounds are usually off by 0.1 eV for each of its atoms, and seldom by over 0.3. Alloys and other metal-rich compounds of Fe are left out in r²SCAN+U, and one of them might lower the mixture.", "Occupations of the d shells' natural orbitals, out of 1 for each spin, with U = 2.5 eV on Fe: Fe, majority 1.00 × 3, 0.99 × 2 and minority 0.99, 0.09, 0.07, 0.03 × 2.", "The electrons with a U may settle in several states, and this is the lowest that a search found in this cell."]}, "run_times": {"relaxation_and_ground_state": ["The learned potential PET-OMat, first guess at the structure, which DFT may not use (11 atoms): 8 s on 4 vCPUs (AMD EPYC).", "r²SCAN+U single point, 12 runs: from 6 s (11 atoms, 60 k-points, light settings) to 18 s (22 atoms, 24 k-points, spin-polarised, light settings) on 4 vCPUs (Intel Xeon), summing to 2.3 min.", "r²SCAN+U single point, 5 runs (spin-polarised): from 5 s (22 atoms, 32 k-points, light settings) to 32 s (22 atoms, 144 k-points) on 16 vCPUs, summing to 63 s.", "r²SCAN+U search for the lowest filling of the orbitals, 2 runs (spin-polarised, light settings): 20 s (22 atoms, 15 k-points) and 2.2 min (11 atoms, 3×3×3 k-mesh) on 4 vCPUs (Intel Xeon).", "r²SCAN+U relaxation (11 atoms, 60 k-points, spin-polarised, 7 steps): 11 s on 16 vCPUs (Intel Xeon).", "r²SCAN+U single point with band energies, 2 runs (22 atoms, 144 k-points, spin-polarised): 9 s (bands at 40 k-points) and 14 s (bands at 79 k-points) on 16 vCPUs (AMD EPYC).", "Together these used 46 vCPU-minutes."]}}